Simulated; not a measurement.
{"formula": "VMn3Rh4", "space_group": "Pmmm", "property": "electric field gradients and quadrupole couplings", "method": {"name": "r²SCAN", "program": "dft", "known_error": "In our tests on 74 crystals, none a known magnet or with a U, 83 quadrupole couplings lay typically 10% from the measured ones, but small ones can be far off, and in four salts with nearly degenerate d orbitals Fe's Mössbauer splittings were mostly 1.6 to 3 times too large."}, "notes": ["The gradients are for atoms at rest. Vzz is the tensor's principal value of largest size. A coupling is the size of eQVzz/h, for the isotope's tabulated quadrupole moment Q (Stone, IAEA, INDC(NDS)-0833, 2021). A site's number counts its element's sites in the structure's order.", "The gradients are those of the magnetic state, whose order, uneven filling of the orbitals or slight distortion can give a site a gradient or an asymmetry that the structure's symmetry forbids. Where it makes a site's atoms differ, the largest is given. An NQR line leaves out the hyperfine field of that order, which would split it.", "The remaining notes are on the crystal's structure and ground state.", "r²SCAN can give a metal moments that are too large, or that the real one lacks, and can choose the wrong order.", "r²SCAN's large moments on Mn made several metals' volumes over 5% too large in our tests."], "values": {"sites": {"V": {"Vzz_1e21_V_per_m2": 1.27, "asymmetry": 0.25, "Vzz_axis": "along b", "isotope": "51V", "quadrupole_coupling_size_MHz": 1.6, "highest_NQR_line_MHz": 0.34}, "Mn1": {"Vzz_1e21_V_per_m2": -1.27, "asymmetry": 0.7, "isotope": "55Mn", "quadrupole_coupling_size_MHz": 10.1, "highest_NQR_line_MHz": 2.81}, "Mn2": {"Vzz_1e21_V_per_m2": -0.27, "asymmetry": 0.51, "isotope": "55Mn", "quadrupole_coupling_size_MHz": 2.18, "highest_NQR_line_MHz": 0.626}, "Rh1": {"Vzz_1e21_V_per_m2": -4.15, "asymmetry": 0.14}, "Rh2": {"Vzz_1e21_V_per_m2": -3.23, "asymmetry": 0.39}, "Rh3": {"Vzz_1e21_V_per_m2": -3.76, "asymmetry": 0.47}}}, "structure": {"cell": {"a": 3.056, "b": 4.29, "c": 8.516}, "sites": [["V", "1a", 0, 0, 0], ["Mn", "1c", 0, 0, 0.5], ["Mn", "2r", 0, 0.5, 0.2531], ["Rh", "1f", 0.5, 0.5, 0], ["Rh", "1h", 0.5, 0.5, 0.5], ["Rh", "2s", 0.5, 0, 0.2366]], "relaxed_in": "r²SCAN", "starting_structure": "a calculated one from the Alexandria database"}, "ground_state": {"method": "r²SCAN", "program": "dft", "energy_above_hull_meV_per_atom": 18, "magnetic_order": "ferromagnetic"}, "notes_on_the_results": {"notes": ["By Löwdin's projections, V's d orbitals hold 3.76 electrons, and dxy + dx²−y² − (dxz + dyz)/2 − dz² is +0.02, with z along the axis of Vzz. These counts move charge from anions to cations, so they compare only between sites with like neighbours, and to about 0.03 electron. A positive imbalance makes Vzz more positive, but uneven p orbitals, which aren't counted, often outweigh it.", "At Mn1, Mn2, Rh1, Rh2 and Rh3, a coarser mesh of k-points may change the gradient by up to a quarter, or by 0.04 × 10²¹ V/m² where it is small.", "The remaining notes are on the crystal's structure and ground state.", "The crystal lies 18 meV per atom above another structure of this formula, one from our own calculations in space group Cmcm."]}, "run_times": {"this_property": ["r²SCAN single point with electric field gradients, 2 runs (8 atoms, spin-polarised): 67 s (1,650 k-points) and 2.5 min (3,458 k-points) on 16 vCPUs (Intel Xeon).", "r²SCAN single point (8 atoms, 800 k-points, spin-polarised): 31 s on 16 vCPUs (AMD EPYC).", "Together these used 65 vCPU-minutes."]}}